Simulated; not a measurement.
{"material": "amorphous Ca₂Ga₂O₅ on 4H-SiC", "family": "amorphous insulators on GaN and silicon carbide", "design": {"channel": "4H-SiC", "host": "Ca", "guest": "Ga", "share": 0.5, "nitrogen": 0}, "what": "one periodic stack of amorphous Ca₂Ga₂O₅ and 4H-SiC(0001), with two interfaces", "formula": "Ca24Ga24C120H24O72Si120", "method": "Quenched from the melt with the learned potential PET-MAD, and partly relaxed in r²SCAN with the channel's inner planes held. The barriers use this stack's line-up, HSE06 edges for the channel, and dielectric-dependent PBE0 edges for the vibrating glass. The channel is two mirrored halves, whose backs are capped with hydrogen and face each other across a gap.", "check_against_measurements": {"summary": "Barriers for holes were compared with 18 photoemission values from three groups, mostly of simple oxides on GaN. A change of insulator within one group's values was 0.63 eV off, against 1.03 eV for predicting no change, but among the metal oxides alone it was hardly better than predicting no change. Barriers for electrons failed the same check (1.6 eV off, no better than no change), and oxynitrides, the interface's own dipole and the other properties are unchecked.", "properties": {"barrier for holes": {"bar": "missed, with an error in a change of 0.63 eV, where 0.5 was allowed and predicting no change gives 1.03", "least_change_taken_as_resolved": "0.65 eV"}}, "failed": {"barrier for electrons": "an error in a change of 1.63 eV, against a bar of 0.50 and 1.60 for predicting no change"}}, "known_limit": "Against 12 measured cases on GaN and SiC, ten of this method's conduction edges were within about 0.8 eV, as often high as low. MgO's was about 3 eV too low, and that of an oxide of Al and Ti 1.5 eV too high. So a change in the barrier for electrons between insulators was no better than predicting none.", "caveats": ["By our own rule, a cell is partly crystallised if its cations' strongest Bragg peak is over half a perfect crystal's. Glassy ones have 0.15 to 0.4 of it, and some lie between.", "The hybrid's gaps of these glasses can miss those of real films by about 2 eV either way. Silica's is 9.9 eV against a measured 8.9 (Afanas'ev and Stesmans, 2000), and MgO's barriers on GaN are 2.3 eV for holes and 0.1 for electrons, against a measured 1.2 and 2.8 (Supardan and colleagues, 2019)."], "quench_ps": 13.8, "partly_crystallised": false, "strongest_bragg_peak_of_the_cations": 0.22, "barriers_ev": {"electrons": -0.871, "holes": 3.055}, "r2scan_gap_at_one_k_point_ev": 1.728, "largest_force_left_ev_angstrom": 0.076, "structure_from_learned_potential": {"lattice_angstrom": [[9.228, 5.328, 0.0], [-9.228, 5.328, 0.0], [0.0, 0.0, 47.256]], "sites_fractional": [["Si", 0.9987, 0.4987, 0.581], ["Si", 0.1641, 0.8296, 0.5813], ["Si", 0.0005, 0.003, 0.5802], ["Si", 0.1685, 0.3287, 0.5815], ["Si", 0.336, 0.6664, 0.5813], ["Si", 0.3344, 0.1601, 0.5821], ["Si", 0.5021, 0.499, 0.5805], ["Si", 0.6688, 0.8328, 0.5785], ["Si", 0.5026, 0.9995, 0.5797], ["Si", 0.669, 0.338, 0.5801], ["Si", 0.8338, 0.6636, 0.5784], ["Si", 0.8355, 0.1675, 0.5794], ["C", 0.1675, 0.6647, 0.5675], ["C", 0.3343, 0.9962, 0.5673], ["C", 0.1695, 0.1651, 0.5674], ["C", 0.334, 0.4974, 0.568], ["C", 0.5014, 0.8328, 0.5664], ["C", 0.4989, 0.3313, 0.5673], ["C", 0.6662, 0.665, 0.5663], ["C", 0.8344, 0.0012, 0.5661], ["C", 0.6687, 0.1687, 0.5673], ["C", 0.8352, 0.4992, 0.5655], ["C", 0.9997, 0.8347, 0.5671], ["C", 0.003, 0.3321, 0.5675], ["Si", 0.1668, 0.6664, 0.5274], ["Si", 0.3333, 0.9993, 0.5272], ["Si", 0.1675, 0.1666, 0.5272], ["Si", 0.333, 0.4991, 0.5273], ["Si", 0.4996, 0.8331, 0.5266], ["Si", 0.4993, 0.3329, 0.5272], ["Si", 0.6661, 0.666, 0.5264], ["Si", 0.8337, 0.0004, 0.5264], ["Si", 0.667, 0.1672, 0.5268], ["Si", 0.8338, 0.4998, 0.5264], ["Si", 0.0003, 0.8339, 0.5269], ["Si", 0.0008, 0.3332, 0.5271], ["C", 0.1667, 0.5, 0.5134], ["C", 0.3333, 0.8333, 0.5134], ["C", 0.1667, 1.0, 0.5134], ["C", 0.3333, 0.3333, 0.5134], ["C", 0.5, 0.6667, 0.5134], ["C", 0.5, 0.1667, 0.5134], ["C", 0.6667, 0.5, 0.5134], ["C", 0.8333, 0.8333, 0.5134], ["C", 0.6667, 1.0, 0.5134], ["C", 0.8333, 0.3333, 0.5134], ["C", 0.0, 0.6667, 0.5134], ["C", 0.0, 0.1667, 0.5134], ["Si", 0.1667, 0.5, 0.4733], ["Si", 0.3333, 0.8333, 0.4733], ["Si", 0.1667, 1.0, 0.4733], ["Si", 0.3333, 0.3333, 0.4733], ["Si", 0.5, 0.6667, 0.4733], ["Si", 0.5, 0.1667, 0.4733], ["Si", 0.6667, 0.5, 0.4733], ["Si", 0.8333, 0.8333, 0.4733], ["Si", 0.6667, 1.0, 0.4733], ["Si", 0.8333, 0.3333, 0.4733], ["Si", 0.0, 0.6667, 0.4733], ["Si", 0.0, 0.1667, 0.4733], ["C", 0.1667, 0.6667, 0.46], ["C", 0.3333, 0.0, 0.46], ["C", 0.1667, 0.1667, 0.46], ["C", 0.3333, 0.5, 0.46], ["C", 0.5, 0.8333, 0.46], ["C", 0.5, 0.3333, 0.46], ["C", 0.6667, 0.6667, 0.46], ["C", 0.8333, 0.0, 0.46], ["C", 0.6667, 0.1667, 0.46], ["C", 0.8333, 0.5, 0.46], ["C", 0.0, 0.8333, 0.46], ["C", 0.0, 0.3333, 0.46], ["Si", 0.1667, 0.6667, 0.4201], ["Si", 0.3333, 0.0, 0.4201], ["Si", 0.1667, 0.1667, 0.4201], ["Si", 0.3333, 0.5, 0.4201], ["Si", 0.5, 0.8333, 0.4201], ["Si", 0.5, 0.3333, 0.4201], ["Si", 0.6667, 0.6667, 0.4201], ["Si", 0.8333, 0.0, 0.4201], ["Si", 0.6667, 0.1667, 0.4201], ["Si", 0.8333, 0.5, 0.4201], ["Si", 0.0, 0.8333, 0.4201], ["Si", 0.0, 0.3333, 0.4201], ["C", 1.0, 0.5, 0.4069], ["C", 0.1667, 0.8333, 0.4069], ["C", 0.0, 0.0, 0.4069], ["C", 0.1667, 0.3333, 0.4069], ["C", 0.3333, 0.6667, 0.4069], ["C", 0.3333, 0.1667, 0.4069], ["C", 0.5, 0.5, 0.4069], ["C", 0.6667, 0.8333, 0.4069], ["C", 0.5, 1.0, 0.4069], ["C", 0.6667, 0.3333, 0.4069], ["C", 0.8333, 0.6667, 0.4069], ["C", 0.8333, 0.1667, 0.4069], ["Si", 1.0, 0.5, 0.3668], ["Si", 0.1667, 0.8333, 0.3668], ["Si", 0.0, 0.0, 0.3668], ["Si", 0.1667, 0.3333, 0.3668], ["Si", 0.3333, 0.6667, 0.3668], ["Si", 0.3333, 0.1667, 0.3668], ["Si", 0.5, 0.5, 0.3668], ["Si", 0.6667, 0.8333, 0.3668], ["Si", 0.5, 1.0, 0.3668], ["Si", 0.6667, 0.3333, 0.3668], ["Si", 0.8333, 0.6667, 0.3668], ["Si", 0.8333, 0.1667, 0.3668], ["C", 0.1667, 0.6667, 0.3534], ["C", 0.3333, 0.0, 0.3534], ["C", 0.1667, 0.1667, 0.3534], ["C", 0.3333, 0.5, 0.3534], ["C", 0.5, 0.8333, 0.3534], ["C", 0.5, 0.3333, 0.3534], ["C", 0.6667, 0.6667, 0.3534], ["C", 0.8333, 0.0, 0.3534], ["C", 0.6667, 0.1667, 0.3534], ["C", 0.8333, 0.5, 0.3534], ["C", 0.0, 0.8333, 0.3534], ["C", 0.0, 0.3333, 0.3534], ["H", 0.1667, 0.6667, 0.3308], ["H", 0.3333, 0.0, 0.3308], ["H", 0.1667, 0.1667, 0.3308], ["H", 0.3333, 0.5, 0.3308], ["H", 0.5, 0.8333, 0.3308], ["H", 0.5, 0.3333, 0.3308], ["H", 0.6667, 0.6667, 0.3308], ["H", 0.8333, 0.0, 0.3308], ["H", 0.6667, 0.1667, 0.3308], ["H", 0.8333, 0.5, 0.3308], ["H", 0.0, 0.8333, 0.3308], ["H", 0.0, 0.3333, 0.3308], ["Si", 0.9988, 0.4999, 0.9979], ["Si", 0.1673, 0.8361, 0.9989], ["Si", 0.9963, 0.0024, 0.0004], ["Si", 0.1674, 0.3365, 0.0008], ["Si", 0.334, 0.6693, 0.998], ["Si", 0.3301, 0.1671, 0.001], ["Si", 0.5013, 0.5032, 0.001], ["Si", 0.6642, 0.8323, 0.9992], ["Si", 0.499, 0.004, 0.9992], ["Si", 0.6627, 0.3327, 0.9979], ["Si", 0.8339, 0.6682, 0.9995], ["Si", 0.83, 0.1634, 0.0], ["C", 0.1655, 0.6676, 0.0118], ["C", 0.3314, 0.001, 0.0132], ["C", 0.1635, 0.1674, 0.0136], ["C", 0.3338, 0.5033, 0.0135], ["C", 0.499, 0.8354, 0.0125], ["C", 0.4987, 0.3338, 0.0133], ["C", 0.6681, 0.6681, 0.0133], ["C", 0.8306, 0.9988, 0.0135], ["C", 0.6664, 0.1691, 0.0129], ["C", 0.8318, 0.4999, 0.0118], ["C", 0.0001, 0.8358, 0.0127], ["C", 0.9985, 0.3335, 0.0126], ["Si", 0.1665, 0.6668, 0.0524], ["Si", 0.333, 0.9998, 0.0531], ["Si", 0.1659, 0.1667, 0.0535], ["Si", 0.3335, 0.501, 0.0532], ["Si", 0.4997, 0.8336, 0.0526], ["Si", 0.5002, 0.3334, 0.0532], ["Si", 0.667, 0.667, 0.0532], ["Si", 0.8326, 0.9996, 0.0533], ["Si", 0.6666, 0.1673, 0.0529], ["Si", 0.833, 0.4997, 0.0524], ["Si", 0.0001, 0.8337, 0.053], ["Si", 0.9996, 0.3337, 0.0529], ["C", 0.1667, 0.5, 0.0665], ["C", 0.3333, 0.8333, 0.0665], ["C", 0.1667, 1.0, 0.0665], ["C", 0.3333, 0.3333, 0.0665], ["C", 0.5, 0.6667, 0.0665], ["C", 0.5, 0.1667, 0.0665], ["C", 0.6667, 0.5, 0.0665], ["C", 0.8333, 0.8333, 0.0665], ["C", 0.6667, 1.0, 0.0665], ["C", 0.8333, 0.3333, 0.0665], ["C", 0.0, 0.6667, 0.0665], ["C", 0.0, 0.1667, 0.0665], ["Si", 0.1667, 0.5, 0.1066], ["Si", 0.3333, 0.8333, 0.1066], ["Si", 0.1667, 1.0, 0.1066], ["Si", 0.3333, 0.3333, 0.1066], ["Si", 0.5, 0.6667, 0.1066], ["Si", 0.5, 0.1667, 0.1066], ["Si", 0.6667, 0.5, 0.1066], ["Si", 0.8333, 0.8333, 0.1066], ["Si", 0.6667, 1.0, 0.1066], ["Si", 0.8333, 0.3333, 0.1066], ["Si", 0.0, 0.6667, 0.1066], ["Si", 0.0, 0.1667, 0.1066], ["C", 0.1667, 0.6667, 0.1199], ["C", 0.3333, 0.0, 0.1199], ["C", 0.1667, 0.1667, 0.1199], ["C", 0.3333, 0.5, 0.1199], ["C", 0.5, 0.8333, 0.1199], ["C", 0.5, 0.3333, 0.1199], ["C", 0.6667, 0.6667, 0.1199], ["C", 0.8333, 0.0, 0.1199], ["C", 0.6667, 0.1667, 0.1199], ["C", 0.8333, 0.5, 0.1199], ["C", 0.0, 0.8333, 0.1199], ["C", 0.0, 0.3333, 0.1199], ["Si", 0.1667, 0.6667, 0.1599], ["Si", 0.3333, 0.0, 0.1599], ["Si", 0.1667, 0.1667, 0.1599], ["Si", 0.3333, 0.5, 0.1599], ["Si", 0.5, 0.8333, 0.1599], ["Si", 0.5, 0.3333, 0.1599], ["Si", 0.6667, 0.6667, 0.1599], ["Si", 0.8333, 0.0, 0.1599], ["Si", 0.6667, 0.1667, 0.1599], ["Si", 0.8333, 0.5, 0.1599], ["Si", 0.0, 0.8333, 0.1599], ["Si", 0.0, 0.3333, 0.1599], ["C", 1.0, 0.5, 0.1731], ["C", 0.1667, 0.8333, 0.1731], ["C", 0.0, 0.0, 0.1731], ["C", 0.1667, 0.3333, 0.1731], ["C", 0.3333, 0.6667, 0.1731], ["C", 0.3333, 0.1667, 0.1731], ["C", 0.5, 0.5, 0.1731], ["C", 0.6667, 0.8333, 0.1731], ["C", 0.5, 1.0, 0.1731], ["C", 0.6667, 0.3333, 0.1731], ["C", 0.8333, 0.6667, 0.1731], ["C", 0.8333, 0.1667, 0.1731], ["Si", 1.0, 0.5, 0.2131], ["Si", 0.1667, 0.8333, 0.2131], ["Si", 0.0, 0.0, 0.2131], ["Si", 0.1667, 0.3333, 0.2131], ["Si", 0.3333, 0.6667, 0.2131], ["Si", 0.3333, 0.1667, 0.2131], ["Si", 0.5, 0.5, 0.2131], ["Si", 0.6667, 0.8333, 0.2131], ["Si", 0.5, 1.0, 0.2131], ["Si", 0.6667, 0.3333, 0.2131], ["Si", 0.8333, 0.6667, 0.2131], ["Si", 0.8333, 0.1667, 0.2131], ["C", 0.1667, 0.6667, 0.2265], ["C", 0.3333, 0.0, 0.2265], ["C", 0.1667, 0.1667, 0.2265], ["C", 0.3333, 0.5, 0.2265], ["C", 0.5, 0.8333, 0.2265], ["C", 0.5, 0.3333, 0.2265], ["C", 0.6667, 0.6667, 0.2265], ["C", 0.8333, 0.0, 0.2265], ["C", 0.6667, 0.1667, 0.2265], ["C", 0.8333, 0.5, 0.2265], ["C", 0.0, 0.8333, 0.2265], ["C", 0.0, 0.3333, 0.2265], ["H", 0.1667, 0.6667, 0.2491], ["H", 0.3333, 0.0, 0.2491], ["H", 0.1667, 0.1667, 0.2491], ["H", 0.3333, 0.5, 0.2491], ["H", 0.5, 0.8333, 0.2491], ["H", 0.5, 0.3333, 0.2491], ["H", 0.6667, 0.6667, 0.2491], ["H", 0.8333, 0.0, 0.2491], ["H", 0.6667, 0.1667, 0.2491], ["H", 0.8333, 0.5, 0.2491], ["H", 0.0, 0.8333, 0.2491], ["H", 0.0, 0.3333, 0.2491], ["Ca", 0.9069, 0.851, 0.7958], ["Ga", 0.8398, 0.0461, 0.8347], ["O", 0.9478, 0.5273, 0.6832], ["O", 0.474, 0.8227, 0.7163], ["O", 0.5146, 0.5057, 0.6162], ["O", 0.9881, 0.9987, 0.9643], ["O", 0.024, 0.5238, 0.81], ["O", 0.2741, 0.706, 0.671], ["O", 0.1815, 0.3417, 0.9659], ["O", 0.3894, 0.5105, 0.6798], ["O", 0.6537, 0.3257, 0.9633], ["Ca", 0.2473, 0.7381, 0.8696], ["O", 0.3158, 0.8077, 0.8244], ["Ga", 0.1578, 0.0322, 0.6939], ["O", 0.5323, 0.3395, 0.7249], ["O", 0.6643, 0.8273, 0.965], ["Ga", 0.1911, 0.4489, 0.7544], ["O", 0.8323, 0.1589, 0.6157], ["O", 0.6098, 0.3743, 0.6659], ["O", 0.1322, 0.4836, 0.8839], ["O", 0.0472, 0.7471, 0.7807], ["O", 0.4692, 0.4219, 0.8408], ["Ca", 0.2686, 0.1646, 0.7669], ["O", 0.3348, 0.1471, 0.6162], ["O", 0.699, 0.7026, 0.8814], ["Ga", 0.3572, 0.9179, 0.7286], ["O", 0.6686, 0.7123, 0.7889], ["Ca", 0.4625, 0.1579, 0.9343], ["Ga", 0.5575, 0.3322, 0.8242], ["O", 0.6616, 0.9787, 0.8554], ["Ga", 0.6263, 0.0192, 0.7024], ["Ga", 0.6803, 0.519, 0.6363], ["Ca", 0.5189, 0.0095, 0.8095], ["O", 0.9876, 0.4856, 0.615], ["O", 0.1369, 0.8692, 0.6753], ["Ga", 0.8941, 0.109, 0.7645], ["O", 0.4952, 0.2554, 0.7887], ["O", 0.7708, 0.0485, 0.7976], ["Ca", 0.7837, 0.8507, 0.6998], ["Ga", 0.9837, 0.288, 0.8837], ["O", 0.5749, 0.6201, 0.7264], ["O", 0.4925, 0.0147, 0.9653], ["O", 0.0061, 0.0322, 0.6733], ["O", 0.0251, 0.0509, 0.7723], ["O", 0.7514, 0.5058, 0.8176], ["O", 0.9079, 0.7704, 0.7224], ["Ca", 0.8183, 0.3421, 0.6479], ["O", 0.4436, 0.0258, 0.6944], ["O", 0.9927, 0.0147, 0.6151], ["O", 0.1907, 0.4997, 0.7171], ["O", 0.7309, 0.6707, 0.6639], ["Ga", 0.0072, 0.8426, 0.9481], ["O", 0.1676, 0.3172, 0.6172], ["Ca", 0.1687, 0.4982, 0.9355], ["Ga", 0.3413, 0.3434, 0.9503], ["Ga", 0.0086, 0.1563, 0.6412], ["Ga", 0.1129, 0.6966, 0.6893], ["O", 0.5186, 0.002, 0.6151], ["O", 0.4944, 0.0314, 0.9003], ["Ga", 0.5151, 0.228, 0.6929], ["Ga", 0.1957, 0.6814, 0.7982], ["O", 0.9942, 0.3048, 0.7556], ["O", 0.0034, 0.7045, 0.8669], ["O", 0.9954, 0.2322, 0.9195], ["Ca", 0.1605, 0.5071, 0.6426], ["O", 0.4685, 0.9888, 0.7607], ["Ga", 0.8831, 0.0554, 0.9386], ["O", 0.1625, 0.8453, 0.9638], ["O", 0.1784, 0.7449, 0.7269], ["O", 0.8782, 0.892, 0.8422], ["O", 0.9775, 0.2167, 0.8489], ["O", 0.323, 0.2061, 0.6867], ["O", 0.3488, 0.6654, 0.6154], ["O", 0.7038, 0.2227, 0.7035], ["O", 0.3203, 0.3787, 0.7494], ["O", 0.4396, 0.7115, 0.8909], ["Ca", 0.8983, 0.4748, 0.8514], ["O", 0.8268, 0.6537, 0.6127], ["Ca", 0.6507, 0.6459, 0.8334], ["Ga", 0.3494, 0.6439, 0.6999], ["O", 0.8256, 0.1493, 0.9654], ["Ca", 0.3578, 0.3164, 0.6451], ["Ca", 0.3555, 0.4585, 0.8772], ["O", 0.9496, 0.8645, 0.9136], ["Ca", 0.6407, 0.2343, 0.7528], ["O", 0.6747, 0.841, 0.6134], ["Ca", 0.33, 0.9353, 0.6454], ["Ca", 0.5013, 0.8622, 0.9365], ["Ca", 0.5555, 0.7908, 0.7592], ["Ca", 0.5871, 0.501, 0.7668], ["O", 0.9973, 0.4896, 0.9633], ["O", 0.5019, 0.5027, 0.9662], ["O", 0.5972, 0.1992, 0.841], ["Ga", 0.908, 0.7995, 0.8764], ["O", 0.9896, 0.2855, 0.663], ["Ga", 0.4257, 0.4363, 0.7143], ["O", 0.2896, 0.6209, 0.7743], ["Ga", 0.6336, 0.8385, 0.8835], ["Ga", 0.0615, 0.8115, 0.7432], ["Ga", 0.6325, 0.1281, 0.8742], ["Ca", 0.7591, 0.5418, 0.7054], ["Ca", 0.528, 0.6871, 0.6465], ["O", 0.727, 0.9458, 0.915], ["O", 0.3882, 0.3549, 0.914], ["Ca", 0.9582, 0.3331, 0.7076], ["O", 0.7599, 0.014, 0.7325], ["O", 0.8441, 0.6817, 0.9643], ["Ga", 0.6736, 0.9954, 0.6305], ["O", 0.6749, 0.3561, 0.6143], ["O", 0.8032, 0.2913, 0.8872], ["O", 0.3222, 0.1752, 0.9663], ["O", 0.7921, 0.4759, 0.7562], ["O", 0.1522, 0.8263, 0.6152], ["Ca", 0.822, 0.3174, 0.9376], ["Ga", 0.8915, 0.5423, 0.7883], ["Ca", 0.9667, 0.8281, 0.6422], ["O", 0.2109, 0.0012, 0.7316], ["O", 0.3345, 0.6685, 0.9635], ["O", 0.6597, 0.9465, 0.668], ["Ca", 0.6714, 0.6673, 0.9344]]}, "structure_after_r2scan": {"lattice_angstrom": [[9.228, 5.328, 0.0], [-9.228, 5.328, 0.0], [0.0, 0.0, 47.256]], "sites_fractional": [["Si", 0.9986, 0.4989, 0.5807], ["Si", 0.1653, 0.8305, 0.5814], ["Si", 0.0007, 0.0032, 0.5801], ["Si", 0.1687, 0.3295, 0.5811], ["Si", 0.3367, 0.6661, 0.5812], ["Si", 0.335, 0.1623, 0.5814], ["Si", 0.5027, 0.4996, 0.5803], ["Si", 0.6689, 0.833, 0.5786], ["Si", 0.5023, 0.9994, 0.5798], ["Si", 0.6691, 0.3377, 0.5802], ["Si", 0.8341, 0.6636, 0.5785], ["Si", 0.8353, 0.1672, 0.5794], ["C", 0.168, 0.6651, 0.5677], ["C", 0.3346, 0.9971, 0.5674], ["C", 0.1693, 0.1656, 0.5672], ["C", 0.3344, 0.4976, 0.5678], ["C", 0.5016, 0.833, 0.5666], ["C", 0.4999, 0.3323, 0.5673], ["C", 0.6669, 0.6657, 0.5665], ["C", 0.8343, 0.0011, 0.5663], ["C", 0.6687, 0.1685, 0.5675], ["C", 0.8351, 0.4993, 0.5656], ["C", 0.0001, 0.8347, 0.5673], ["C", 0.0026, 0.3323, 0.5676], ["Si", 0.1669, 0.6665, 0.5274], ["Si", 0.3334, 0.9992, 0.5271], ["Si", 0.1673, 0.1666, 0.527], ["Si", 0.3332, 0.499, 0.5272], ["Si", 0.4996, 0.8331, 0.5267], ["Si", 0.4996, 0.3331, 0.5271], ["Si", 0.6662, 0.6661, 0.5265], ["Si", 0.8336, 0.0003, 0.5264], ["Si", 0.667, 0.1673, 0.5269], ["Si", 0.8338, 0.4998, 0.5264], ["Si", 0.0003, 0.8338, 0.527], ["Si", 0.0006, 0.3331, 0.527], ["C", 0.1667, 0.5, 0.5134], ["C", 0.3333, 0.8333, 0.5134], ["C", 0.1667, 1.0, 0.5134], ["C", 0.3333, 0.3333, 0.5134], ["C", 0.5, 0.6667, 0.5134], ["C", 0.5, 0.1667, 0.5134], ["C", 0.6667, 0.5, 0.5134], ["C", 0.8333, 0.8333, 0.5134], ["C", 0.6667, 1.0, 0.5134], ["C", 0.8333, 0.3333, 0.5134], ["C", 0.0, 0.6667, 0.5134], ["C", 0.0, 0.1667, 0.5134], ["Si", 0.1667, 0.5, 0.4733], ["Si", 0.3333, 0.8333, 0.4733], ["Si", 0.1667, 1.0, 0.4733], ["Si", 0.3333, 0.3333, 0.4733], ["Si", 0.5, 0.6667, 0.4733], ["Si", 0.5, 0.1667, 0.4733], ["Si", 0.6667, 0.5, 0.4733], ["Si", 0.8333, 0.8333, 0.4733], ["Si", 0.6667, 1.0, 0.4733], ["Si", 0.8333, 0.3333, 0.4733], ["Si", 0.0, 0.6667, 0.4733], ["Si", 0.0, 0.1667, 0.4733], ["C", 0.1667, 0.6667, 0.46], ["C", 0.3333, 0.0, 0.46], ["C", 0.1667, 0.1667, 0.46], ["C", 0.3333, 0.5, 0.46], ["C", 0.5, 0.8333, 0.46], ["C", 0.5, 0.3333, 0.46], ["C", 0.6667, 0.6667, 0.46], ["C", 0.8333, 0.0, 0.46], ["C", 0.6667, 0.1667, 0.46], ["C", 0.8333, 0.5, 0.46], ["C", 0.0, 0.8333, 0.46], ["C", 0.0, 0.3333, 0.46], ["Si", 0.1667, 0.6667, 0.4201], ["Si", 0.3333, 0.0, 0.4201], ["Si", 0.1667, 0.1667, 0.4201], ["Si", 0.3333, 0.5, 0.4201], ["Si", 0.5, 0.8333, 0.4201], ["Si", 0.5, 0.3333, 0.4201], ["Si", 0.6667, 0.6667, 0.4201], ["Si", 0.8333, 0.0, 0.4201], ["Si", 0.6667, 0.1667, 0.4201], ["Si", 0.8333, 0.5, 0.4201], ["Si", 0.0, 0.8333, 0.4201], ["Si", 0.0, 0.3333, 0.4201], ["C", 1.0, 0.5, 0.4069], ["C", 0.1667, 0.8333, 0.4069], ["C", 0.0, 0.0, 0.4069], ["C", 0.1667, 0.3333, 0.4069], ["C", 0.3333, 0.6667, 0.4069], ["C", 0.3333, 0.1667, 0.4069], ["C", 0.5, 0.5, 0.4069], ["C", 0.6667, 0.8333, 0.4069], ["C", 0.5, 1.0, 0.4069], ["C", 0.6667, 0.3333, 0.4069], ["C", 0.8333, 0.6667, 0.4069], ["C", 0.8333, 0.1667, 0.4069], ["Si", 1.0, 0.5, 0.3668], ["Si", 0.1667, 0.8333, 0.3668], ["Si", 0.0, 0.0, 0.3668], ["Si", 0.1667, 0.3333, 0.3668], ["Si", 0.3333, 0.6667, 0.3668], ["Si", 0.3333, 0.1667, 0.3668], ["Si", 0.5, 0.5, 0.3668], ["Si", 0.6667, 0.8333, 0.3668], ["Si", 0.5, 1.0, 0.3668], ["Si", 0.6667, 0.3333, 0.3668], ["Si", 0.8333, 0.6667, 0.3668], ["Si", 0.8333, 0.1667, 0.3668], ["C", 0.1667, 0.6667, 0.3534], ["C", 0.3333, 0.0, 0.3534], ["C", 0.1667, 0.1667, 0.3534], ["C", 0.3333, 0.5, 0.3534], ["C", 0.5, 0.8333, 0.3534], ["C", 0.5, 0.3333, 0.3534], ["C", 0.6667, 0.6667, 0.3534], ["C", 0.8333, 0.0, 0.3534], ["C", 0.6667, 0.1667, 0.3534], ["C", 0.8333, 0.5, 0.3534], ["C", 0.0, 0.8333, 0.3534], ["C", 0.0, 0.3333, 0.3534], ["H", 0.1667, 0.6667, 0.3308], ["H", 0.3333, 0.0, 0.3308], ["H", 0.1667, 0.1667, 0.3308], ["H", 0.3333, 0.5, 0.3308], ["H", 0.5, 0.8333, 0.3308], ["H", 0.5, 0.3333, 0.3308], ["H", 0.6667, 0.6667, 0.3308], ["H", 0.8333, 0.0, 0.3308], ["H", 0.6667, 0.1667, 0.3308], ["H", 0.8333, 0.5, 0.3308], ["H", 0.0, 0.8333, 0.3308], ["H", 0.0, 0.3333, 0.3308], ["Si", 0.9988, 0.499, 0.9978], ["Si", 0.1662, 0.8356, 0.9986], ["Si", 0.9959, 0.0029, 0.0013], ["Si", 0.1653, 0.3349, 0.0014], ["Si", 0.3322, 0.6663, 0.9983], ["Si", 0.3296, 0.1675, 0.0008], ["Si", 0.5001, 0.5005, 0.0016], ["Si", 0.6644, 0.8311, 0.999], ["Si", 0.4987, 0.0017, 0.9998], ["Si", 0.6622, 0.3313, 0.9981], ["Si", 0.8333, 0.6675, 0.9992], ["Si", 0.8298, 0.1621, 0.0002], ["C", 0.165, 0.6674, 0.0116], ["C", 0.331, 0.0008, 0.0128], ["C", 0.1638, 0.1669, 0.0138], ["C", 0.333, 0.5016, 0.0137], ["C", 0.4985, 0.8333, 0.0124], ["C", 0.4983, 0.3322, 0.0135], ["C", 0.6675, 0.6669, 0.0131], ["C", 0.8293, 0.9975, 0.0138], ["C", 0.6659, 0.1677, 0.0129], ["C", 0.8315, 0.4995, 0.0114], ["C", 0.9993, 0.8351, 0.0126], ["C", 0.9971, 0.3325, 0.0128], ["Si", 0.1664, 0.6668, 0.0523], ["Si", 0.3327, 0.9998, 0.053], ["Si", 0.1661, 0.1666, 0.0536], ["Si", 0.3333, 0.5008, 0.0534], ["Si", 0.4997, 0.8332, 0.0527], ["Si", 0.5, 0.3328, 0.0533], ["Si", 0.6671, 0.6668, 0.0532], ["Si", 0.8322, 0.9993, 0.0534], ["Si", 0.6666, 0.1671, 0.0529], ["Si", 0.8328, 0.4996, 0.0523], ["Si", 0.9999, 0.8333, 0.053], ["Si", 0.9993, 0.3334, 0.053], ["C", 0.1667, 0.5, 0.0665], ["C", 0.3333, 0.8333, 0.0665], ["C", 0.1667, 1.0, 0.0665], ["C", 0.3333, 0.3333, 0.0665], ["C", 0.5, 0.6667, 0.0665], ["C", 0.5, 0.1667, 0.0665], ["C", 0.6667, 0.5, 0.0665], ["C", 0.8333, 0.8333, 0.0665], ["C", 0.6667, 1.0, 0.0665], ["C", 0.8333, 0.3333, 0.0665], ["C", 0.0, 0.6667, 0.0665], ["C", 0.0, 0.1667, 0.0665], ["Si", 0.1667, 0.5, 0.1066], ["Si", 0.3333, 0.8333, 0.1066], ["Si", 0.1667, 1.0, 0.1066], ["Si", 0.3333, 0.3333, 0.1066], ["Si", 0.5, 0.6667, 0.1066], ["Si", 0.5, 0.1667, 0.1066], ["Si", 0.6667, 0.5, 0.1066], ["Si", 0.8333, 0.8333, 0.1066], ["Si", 0.6667, 1.0, 0.1066], ["Si", 0.8333, 0.3333, 0.1066], ["Si", 0.0, 0.6667, 0.1066], ["Si", 0.0, 0.1667, 0.1066], ["C", 0.1667, 0.6667, 0.1199], ["C", 0.3333, 0.0, 0.1199], ["C", 0.1667, 0.1667, 0.1199], ["C", 0.3333, 0.5, 0.1199], ["C", 0.5, 0.8333, 0.1199], ["C", 0.5, 0.3333, 0.1199], ["C", 0.6667, 0.6667, 0.1199], ["C", 0.8333, 0.0, 0.1199], ["C", 0.6667, 0.1667, 0.1199], ["C", 0.8333, 0.5, 0.1199], ["C", 0.0, 0.8333, 0.1199], ["C", 0.0, 0.3333, 0.1199], ["Si", 0.1667, 0.6667, 0.1599], ["Si", 0.3333, 0.0, 0.1599], ["Si", 0.1667, 0.1667, 0.1599], ["Si", 0.3333, 0.5, 0.1599], ["Si", 0.5, 0.8333, 0.1599], ["Si", 0.5, 0.3333, 0.1599], ["Si", 0.6667, 0.6667, 0.1599], ["Si", 0.8333, 0.0, 0.1599], ["Si", 0.6667, 0.1667, 0.1599], ["Si", 0.8333, 0.5, 0.1599], ["Si", 0.0, 0.8333, 0.1599], ["Si", 0.0, 0.3333, 0.1599], ["C", 1.0, 0.5, 0.1731], ["C", 0.1667, 0.8333, 0.1731], ["C", 0.0, 0.0, 0.1731], ["C", 0.1667, 0.3333, 0.1731], ["C", 0.3333, 0.6667, 0.1731], ["C", 0.3333, 0.1667, 0.1731], ["C", 0.5, 0.5, 0.1731], ["C", 0.6667, 0.8333, 0.1731], ["C", 0.5, 1.0, 0.1731], ["C", 0.6667, 0.3333, 0.1731], ["C", 0.8333, 0.6667, 0.1731], ["C", 0.8333, 0.1667, 0.1731], ["Si", 1.0, 0.5, 0.2131], ["Si", 0.1667, 0.8333, 0.2131], ["Si", 0.0, 0.0, 0.2131], ["Si", 0.1667, 0.3333, 0.2131], ["Si", 0.3333, 0.6667, 0.2131], ["Si", 0.3333, 0.1667, 0.2131], ["Si", 0.5, 0.5, 0.2131], ["Si", 0.6667, 0.8333, 0.2131], ["Si", 0.5, 1.0, 0.2131], ["Si", 0.6667, 0.3333, 0.2131], ["Si", 0.8333, 0.6667, 0.2131], ["Si", 0.8333, 0.1667, 0.2131], ["C", 0.1667, 0.6667, 0.2265], ["C", 0.3333, 0.0, 0.2265], ["C", 0.1667, 0.1667, 0.2265], ["C", 0.3333, 0.5, 0.2265], ["C", 0.5, 0.8333, 0.2265], ["C", 0.5, 0.3333, 0.2265], ["C", 0.6667, 0.6667, 0.2265], ["C", 0.8333, 0.0, 0.2265], ["C", 0.6667, 0.1667, 0.2265], ["C", 0.8333, 0.5, 0.2265], ["C", 0.0, 0.8333, 0.2265], ["C", 0.0, 0.3333, 0.2265], ["H", 0.1667, 0.6667, 0.2491], ["H", 0.3333, 0.0, 0.2491], ["H", 0.1667, 0.1667, 0.2491], ["H", 0.3333, 0.5, 0.2491], ["H", 0.5, 0.8333, 0.2491], ["H", 0.5, 0.3333, 0.2491], ["H", 0.6667, 0.6667, 0.2491], ["H", 0.8333, 0.0, 0.2491], ["H", 0.6667, 0.1667, 0.2491], ["H", 0.8333, 0.5, 0.2491], ["H", 0.0, 0.8333, 0.2491], ["H", 0.0, 0.3333, 0.2491], ["Ca", 0.9231, 0.8649, 0.7979], ["Ga", 0.8364, 0.0544, 0.8345], ["O", 0.9552, 0.5292, 0.6836], ["O", 0.4826, 0.8229, 0.7176], ["O", 0.5151, 0.5061, 0.6164], ["O", 0.9882, 0.003, 0.9655], ["O", 0.0323, 0.539, 0.8126], ["O", 0.2803, 0.7071, 0.6713], ["O", 0.1744, 0.3376, 0.9666], ["O", 0.4023, 0.5169, 0.6828], ["O", 0.6515, 0.3209, 0.9632], ["Ca", 0.2814, 0.8112, 0.8722], ["O", 0.3164, 0.8303, 0.8249], ["Ga", 0.1572, 0.0277, 0.6933], ["O", 0.5262, 0.3393, 0.7244], ["O", 0.6653, 0.8242, 0.9644], ["Ga", 0.1976, 0.4623, 0.756], ["O", 0.8324, 0.1584, 0.6161], ["O", 0.6216, 0.3789, 0.6667], ["O", 0.111, 0.4846, 0.884], ["O", 0.0532, 0.7546, 0.7809], ["O", 0.4732, 0.4365, 0.8413], ["Ca", 0.2775, 0.1768, 0.7661], ["O", 0.3363, 0.1536, 0.6156], ["O", 0.7074, 0.7223, 0.8835], ["Ga", 0.3673, 0.9192, 0.7288], ["O", 0.6847, 0.726, 0.7913], ["Ca", 0.4622, 0.1436, 0.9367], ["Ga", 0.5589, 0.3416, 0.8257], ["O", 0.6583, 0.9863, 0.8551], ["Ga", 0.6365, 0.0266, 0.7027], ["Ga", 0.6808, 0.5177, 0.636], ["Ca", 0.519, 0.0217, 0.8089], ["O", 0.9869, 0.4867, 0.6148], ["O", 0.1365, 0.8659, 0.6747], ["Ga", 0.9023, 0.1184, 0.765], ["O", 0.5022, 0.2686, 0.7893], ["O", 0.7725, 0.055, 0.797], ["Ca", 0.7899, 0.8537, 0.6993], ["Ga", 0.9708, 0.2861, 0.8842], ["O", 0.6, 0.6343, 0.7294], ["O", 0.4925, 0.0068, 0.9656], ["O", 0.0076, 0.0342, 0.6737], ["O", 0.0337, 0.0612, 0.773], ["O", 0.7578, 0.5116, 0.8205], ["O", 0.9173, 0.7744, 0.7214], ["Ca", 0.8224, 0.3444, 0.6475], ["O", 0.456, 0.029, 0.6958], ["O", 0.9941, 0.0154, 0.6152], ["O", 0.1955, 0.5069, 0.7185], ["O", 0.7323, 0.6709, 0.6641], ["Ga", 0.0043, 0.8503, 0.949], ["O", 0.1679, 0.3196, 0.617], ["Ca", 0.1709, 0.4921, 0.9348], ["Ga", 0.3347, 0.3457, 0.9506], ["Ga", 0.0087, 0.1586, 0.6403], ["Ga", 0.1196, 0.6998, 0.6891], ["O", 0.5167, 0.0015, 0.6154], ["O", 0.4658, 0.0227, 0.8968], ["Ga", 0.5177, 0.23, 0.6923], ["Ga", 0.2, 0.6973, 0.7994], ["O", 0.0018, 0.314, 0.7565], ["O", 0.0191, 0.7412, 0.8704], ["O", 0.9911, 0.2309, 0.9193], ["Ca", 0.1609, 0.5136, 0.6416], ["O", 0.4736, 0.998, 0.7609], ["Ga", 0.8821, 0.0522, 0.9382], ["O", 0.1605, 0.8479, 0.9633], ["O", 0.1861, 0.7531, 0.7268], ["O", 0.8837, 0.9082, 0.8434], ["O", 0.9728, 0.2234, 0.849], ["O", 0.3276, 0.1784, 0.68], ["O", 0.3507, 0.6627, 0.6153], ["O", 0.7123, 0.2305, 0.7048], ["O", 0.3331, 0.3983, 0.7515], ["O", 0.4374, 0.7257, 0.8892], ["Ca", 0.9333, 0.5109, 0.8566], ["O", 0.827, 0.6532, 0.6128], ["Ca", 0.6626, 0.656, 0.836], ["Ga", 0.352, 0.6487, 0.7005], ["O", 0.8246, 0.1459, 0.9656], ["Ca", 0.3545, 0.3199, 0.6444], ["Ca", 0.3352, 0.479, 0.8741], ["O", 0.9566, 0.9028, 0.9154], ["Ca", 0.6434, 0.2436, 0.7527], ["O", 0.6747, 0.8413, 0.6137], ["Ca", 0.3326, 0.9695, 0.6442], ["Ca", 0.4971, 0.8499, 0.9383], ["Ca", 0.577, 0.807, 0.7603], ["Ca", 0.5987, 0.5129, 0.77], ["O", 0.9989, 0.4886, 0.9633], ["O", 0.5004, 0.4958, 0.9668], ["O", 0.5744, 0.1941, 0.8419], ["Ga", 0.9157, 0.8296, 0.8787], ["O", 0.9968, 0.2895, 0.6631], ["Ga", 0.4448, 0.4603, 0.7176], ["O", 0.2939, 0.6328, 0.7763], ["Ga", 0.6331, 0.8507, 0.8843], ["Ga", 0.0683, 0.8184, 0.7431], ["Ga", 0.6226, 0.1311, 0.8742], ["Ca", 0.7662, 0.5461, 0.7049], ["Ca", 0.5277, 0.6875, 0.6463], ["O", 0.7188, 0.9701, 0.9144], ["O", 0.3636, 0.4072, 0.9149], ["Ca", 0.9659, 0.3383, 0.7076], ["O", 0.7687, 0.0208, 0.7329], ["O", 0.8428, 0.6832, 0.9636], ["Ga", 0.6719, 0.9951, 0.6305], ["O", 0.6748, 0.3543, 0.6146], ["O", 0.7906, 0.2924, 0.8877], ["O", 0.3232, 0.1787, 0.9654], ["O", 0.7953, 0.4813, 0.7587], ["O", 0.1566, 0.8306, 0.6154], ["Ca", 0.8246, 0.3153, 0.9386], ["Ga", 0.8949, 0.5462, 0.7909], ["Ca", 0.9678, 0.8278, 0.6415], ["O", 0.2119, 0.0092, 0.7312], ["O", 0.3328, 0.6627, 0.9638], ["O", 0.6683, 0.9542, 0.6684], ["Ca", 0.6558, 0.65, 0.9356]]}, "definitions": "The barrier for holes is the channel's valence edge less the insulator's, and that for electrons is the insulator's conduction edge less the channel's. By our own rule, the glass's valence edge passes over one filled level for every 20 anions, which in oxides usually puts it 0.2 to 0.7 eV under the highest, and with nitrogen can put it further. Its conduction edge passes over up to as many empty levels that are spread over fewer than ten atoms.", "run_times": ["r²SCAN and HSE06 on the channel's crystal (8 atoms): 8 s on 16 vCPUs (Intel Xeon).", "melt, quench and vibrations of the glass with PET-MAD, 6 runs (117 atoms): 2,626 to 3,286 s each on 4 vCPUs (AMD EPYC).", "r²SCAN relaxation of the glass in the DFT code, 6 runs (117 atoms): 103 to 549 s each on 16 vCPUs (AMD EPYC, Intel Xeon).", "levels of the glass in the DFT code, once with HSE06 and twice with dielectric-dependent PBE0, 6 runs (117 atoms): 407 to 944 s each on 16 vCPUs (AMD EPYC, Intel Xeon).", "melt and quench of the insulator on the channel with PET-MAD, 10 runs (288 atoms): 777 to 1,536 s each on 16 vCPUs (AMD EPYC, Intel Xeon).", "r²SCAN relaxation of the stack in the DFT code, 10 runs (384 atoms): 217 to 738 s each on 16 vCPUs (AMD EPYC, Intel Xeon)."]}